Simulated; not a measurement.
{"formula": "C7H4O2SZn", "space_group": "C2/c", "property": "refractive index and optical absorption", "method": {"name": "r²SCAN+rVV10 by independent particles, moved to HSE06's gap, without excitons, local fields, phonons or spin–orbit coupling", "program": "dft", "known_error": "In our tests on 54 crystals with direct gaps over 1.2 eV, it missed the refractive index measured below the gap by 3% on average, while Abbe numbers were about a quarter too high, and absorption near the edge was often only half the measured."}, "notes": ["Local fields would lower the index and the absorption most for light polarised perpendicular to its layers. In our tests on four layered semiconductors, that index less the one within the layers was 0.2 to 0.6 too high, so a large birefringence may be half the real one, and a small one many times too small or of the wrong sign.", "The onsets share the error of HSE06's gap. In our tests on 150 semiconductors to which it gave 1 to 4 eV, HSE06 missed the measured gap by 0.3 eV on average, and was up to about 1 eV too narrow in ionic ones.", "The remaining notes are on the crystal's structure and ground state.", "The gap in r²SCAN+rVV10 is typically 20 to 30% too narrow, by our tests."], "structure": {"cell": {"a": 27.081, "b": 7.484, "c": 6.904, "beta": 91.53}, "sites": [["Zn", "8f", 0.2192, 0.0364, 0.1378], ["H", "8f", 0.0067, 0.196, 0.4424], ["H", "8f", 0.036, 0.5121, 0.4302], ["H", "8f", 0.0668, 0.0507, 0.9145], ["H", "8f", 0.1251, 0.4268, 0.8991], ["C", "8f", 0.0456, 0.226, 0.4268], ["C", "8f", 0.0618, 0.4021, 0.4206], ["C", "8f", 0.0792, 0.087, 0.4103], ["C", "8f", 0.1117, 0.4369, 0.402], ["C", "8f", 0.1295, 0.1197, 0.3877], ["C", "8f", 0.1461, 0.2986, 0.3851], ["C", "8f", 0.1984, 0.3556, 0.3666], ["O", "8f", 0.2106, 0.4921, 0.9311], ["O", "8f", 0.2307, 0.2589, 0.288], ["S", "8f", 0.1671, 0.0749, 0.8706]], "relaxed_in": "r²SCAN+rVV10", "starting_structure": "a measured one from the Crystallography Open Database"}, "values": {"refractive_index_at_long_wavelengths": 1.86, "electronic_permittivity": 3.46, "refractive_index_at_589_nm": 1.92, "refractive_index_at_589_nm_by_polarisation": {"nearly perpendicular to the ab plane": 1.67, "along b": 2.01, "at 7° from a": 2.05}, "birefringence_at_long_wavelengths": 0.337, "birefringence_at_589_nm": 0.383, "abbe_number": 19, "onset_of_direct_absorption_at_1_per_μm_eV": 3.75, "onset_above_band_gap_eV": 0.04, "onset_of_direct_absorption_at_10_per_μm_eV": 4.12, "direct_absorption_at_589_nm_per_μm": 0, "efficiency_of_an_ideal_solar_cell_0.5_μm_thick_by_direct_absorption_percent": 0.4}, "ground_state": {"method": "r²SCAN+rVV10", "program": "dft", "energy_above_hull_meV_per_atom": 228, "magnetic_order": "none"}, "notes_on_the_results": {"notes": ["Every transition is moved up by 0.78 eV, which makes the least direct gap 3.71 eV, as in HSE06. That is also its band gap.", "The transition across r²SCAN+rVV10's least direct gap, at Γ, is weak: its Kane energy 2|p|²/m is 0.41 eV, as a mean over polarisations. That is summed over the 2 transitions within about 0.03 eV of the lowest. The first transition at that point whose mean Kane energy is 1 eV or more lies 1.39 eV higher.", "Some polarisation reaches 1 per μm at 3.72 eV, and at 4.11 eV all of them do, a spread of 0.39 eV. The first polarisation lies along b and the last at 30° from a, 90° apart.", "Up to 11 eV, the mean ε₂, smoothed by 0.1 eV, has peaks of 1.1 at 4.2 eV, 5.1 at 5.2 eV, 3.9 at 5.9 eV and 2.8 at 9.2 eV."]}, "run_times": {"this_property": ["HSE06 single point with band energies (60 atoms, 12 k-points, bands at 4 k-points): 36 s on 32 vCPUs (AMD EPYC).", "r²SCAN+rVV10 single point with independent-particle optics (60 atoms, 25 k-points, 283 bands, k·p interpolation between the k-points): 44 s on 16 vCPUs (AMD EPYC).", "r²SCAN+rVV10 single point with independent-particle optics (60 atoms, 25 k-points, 1 k-point for the optics, 88 empty bands): 37 s on 16 vCPUs (AMD EPYC).", "Together these used 41 vCPU-minutes."]}}